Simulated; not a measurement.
{"formula": "CsKMgBr4", "space_group": "P2_1/m", "property": "band gap", "method": {"name": "HSE06, without phonons or spin–orbit coupling, but for the values that name the coupling", "program": "dft"}, "values": {"band_gap_eV": 5.4, "gap_type": "direct", "valence_top_at": "Γ", "conduction_bottom_at": "Γ", "least_direct_gap_eV": 5.4, "band_gap_with_spin_orbit_eV": 5.34}, "structure": {"cell": {"a": 7.06, "b": 7.542, "c": 10.076, "beta": 110.79}, "sites": [["Cs", "2e", 0.2052, 0.25, 0.4199], ["K", "2e", 0.2983, 0.25, 0.9616], ["Mg", "2e", 0.7003, 0.25, 0.8], ["Br", "2e", 0.9091, 0.25, 0.6489], ["Br", "2e", 0.8968, 0.25, 0.058], ["Br", "4f", 0.5323, 0.4921, 0.2523]], "relaxed_in": "r²SCAN+rVV10", "starting_structure": "a calculated one from the Alexandria database"}, "ground_state": {"method": "r²SCAN+rVV10", "program": "dft", "energy_above_hull_meV_per_atom": 45, "band_gap_eV": 4.83, "magnetic_order": "none"}, "notes_on_the_results": {"notes": ["The gap with spin–orbit coupling is HSE06's, less the 0.06 eV that the coupling takes from the gap in r²SCAN on this structure."], "on_the_method": {"known_error": "In our tests on ten ionic halides to which it gave 4 to 6 eV, HSE06 was 1.1 to 2.6 eV narrower than the measured band gap."}}, "run_times": {"this_property": ["HSE06 single point with band energies (14 atoms, 12 k-points, bands at 6 k-points): 21 s on 16 vCPUs (Intel Xeon).", "r²SCAN single point, 2 runs (14 atoms): 6 s (24 k-points) and 34 s (72 k-points) on 4 vCPUs.", "r²SCAN single point with band energies (14 atoms, 24 k-points, bands at 55 k-points): 8 s on 16 vCPUs (Intel Xeon).", "r²SCAN single point with band energies (14 atoms, 24 k-points, bands at 5 k-points): 16 s on 4 vCPUs (Intel Xeon).", "r²SCAN+SOC single point with band energies (14 atoms, 24 k-points, with a search for the band edges over many further k-points): 18 s on 16 vCPUs (Intel Xeon).", "Together these used 16 vCPU-minutes.", "Of these, the runs added for a study of the band edges with spin–orbit coupling (methods run: r²SCAN, r²SCAN+SOC) used 11 vCPU-minutes.", "A calculation may also rest on runs that weren't added for it."]}}